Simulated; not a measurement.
{"property": "segregation of a dopant, solute or vacancy to a planar fault", "host": "Al", "host_structure": "fcc", "fault": "intrinsic stacking fault on (1 1 1)", "guest": "Ca on a site of Al", "series": ["Guests on sites of Al at the intrinsic stacking fault on (1 1 1) in fcc Al"], "definition": "A segregation energy is that of the cell with the guest at a site, less that with it at the reference, 12.7 Å from the fault's middle. A negative one means that the fault binds the guest.", "method": "r²SCAN in VASP 6.6.1, with plane waves and PAW, in a fixed periodic cell of 132 sites, in which the faults lie 25 Å apart and the guest 9.8 Å from its images. The learned potential PET-MAD, which knows no charge, relaxed 15 starts, with the guest or its neighbours pushed off each site. r²SCAN relaxed every atom, from each ideal site, with no shake to break a start's symmetry. It took the PAW files Al and Ca_sv, and our own optimiser moved the atoms. Any Bader charges are critic2's, on VASP's grid, and any moments are within the PAW spheres. The plane waves had a cutoff of 350 eV, with Gaussian smearing of 0.2 eV, and energies are taken to zero width. It was relaxed on 4×4×1 k-points, and its energy is on 10×10×3. Each final structure was run with and without spin, on the coarser mesh, and the lower state kept. PBEsol and RPBE repeated the main sites as single points on r²SCAN's structures, at 350 and 350 eV. The structures were scaled by 1.007 for PBEsol and 1.018 for RPBE, which brings the pure host to that functional's own volume. There is no spin–orbit coupling, and no vibration or temperature. Neighbours are listed out to 3.44 Å, or to 1.22 times the nearest one's distance if that is more. The clean fault's and the perfect crystal's values are from smaller cells, with their own meshes and cutoffs.", "known_errors": "No segregation energy has been checked directly. The changes that they imply in an intrinsic fault's energy missed their check against four measured alloys of Cu and Ag, with 5 to 10% of solute: all fell, as measured, but the median error was 75% (8 mJ/m²), and the three of Cu fell too far. Wider or longer cells, or denser k-meshes, moved the energies of ten substitutional solutes in nonmagnetic elemental metals by 0.005 eV (5%) on average, and at most by 0.02. Larger cells weren't tried in compounds. A search with three times the starts and no symmetry changed one of 13 cases drawn at random, none of them an interstitial, by over 0.01 eV. That was Ni in TiN, by 0.06, which can leave its site in several directions. A metal's expansion is an estimate, corrected by the finer mesh's stress and a guessed stiffness, and can differ by 0.05 Å from its relaxed structure's. Any checks and tests that are quoted were made in another program, our DFT code, on like cells. On six nonmagnetic solutes in metals, the two programs' segregation energies differed on average by 0.005 eV (6%) in r²SCAN, and 0.006 (9%) in PBEsol and RPBE.", "segregation_energy_on_the_site_nearest_the_fault's_middle_eV": {"r2SCAN": -0.255, "PBEsol": -0.21, "RPBE": -0.214}, "agreement": "The methods agree on the sign. They span 0.045, or 20% of their mean size.", "sites": [{"height_ang": -1.17, "segregation_energy_eV": {"r2SCAN": -0.255, "PBEsol": -0.21, "RPBE": -0.214}, "r2SCAN": {"without_the_guest": {"stacking": "hexagonal", "neighbours_ang": "6 Al at 2.821, 3 Al at 2.832, 3 Al at 2.846"}, "neighbours_ang": "9 Al at 2.931, 3 Al at 2.978", "move_off_the_site_ang": 0.07, "bader_charge_e": 1.1, "segregation_on_the_coarser_mesh_eV": -0.244}}, {"height_ang": -3.48, "segregation_energy_eV": {"r2SCAN": -0.166, "PBEsol": -0.125, "RPBE": -0.118}, "r2SCAN": {"without_the_guest": {"stacking": "cubic", "neighbours_ang": "3 Al at 2.816, 6 Al at 2.821, 3 Al at 2.832"}, "neighbours_ang": "3 Al at 2.917, 6 Al at 2.923, 3 Al at 2.959", "move_off_the_site_ang": 0.06, "bader_charge_e": 1.1, "segregation_on_the_coarser_mesh_eV": -0.15}}, {"height_ang": -5.78, "segregation_energy_eV": {"r2SCAN": 0.042}, "r2SCAN": {"without_the_guest": {"stacking": "cubic", "neighbours_ang": "3 Al at 2.816, 9 Al at 2.821"}, "neighbours_ang": "6 Al at 2.921, 6 Al at 2.935", "move_off_the_site_ang": 0.01, "bader_charge_e": 1.1, "segregation_on_the_coarser_mesh_eV": 0.031}}, {"height_ang": -10.39, "segregation_energy_eV": {"r2SCAN": -0.001}, "r2SCAN": {"without_the_guest": {"stacking": "cubic", "neighbours_ang": "12 Al at 2.822"}, "neighbours_ang": "6 Al at 2.918, 3 Al at 2.931, 3 Al at 2.937", "move_off_the_site_ang": 0.01, "bader_charge_e": 1.1, "segregation_on_the_coarser_mesh_eV": 0.015}}, {"height_ang": -12.69, "role": "the reference", "stands_at_eV": 0.0, "r2SCAN": {"without_the_guest": {"stacking": "cubic", "neighbours_ang": "12 Al at 2.822"}, "neighbours_ang": "6 Al at 2.918, 6 Al at 2.935", "move_off_the_site_ang": 0.0, "bader_charge_e": 1.1}}], "change_in_the_fault's_energy_for_each_percent_of_those_sites_mJ_per_m2": {"about": "It's an estimate for dilute guests spread at random, with no segregation. One part sums the energies on the 6 atomic planes of Al nearest the fault, and is uncertain by about 0.7, from the reference alone. The other is from the clean fault's energies in our DFT code under biaxial strains of ±2%, as each per cent changes the lattice by +0.367%, taken as alike along all axes.", "r2SCAN": -17.7, "its_parts": {"from_the_sites": -17.6, "from_the_lattice": -0.1}}, "relaxation_volume_at_the_reference_from_the_cell's_pressure_r2SCAN_ang3": 17.5, "clean_fault_r2SCAN": {"energy_mJ_per_m2": 161, "expansion_along_the_normal_ang": 0.05, "volume_for_each_site_ang3": 15.9}, "perfect_crystal_r2SCAN": {"space_group": "Fm-3m (225)", "unstrained_cell_to_which_the_indices_refer": {"a_ang": 3.989, "b_ang": 3.989, "c_ang": 3.989, "alpha": 90.0, "beta": 90.0, "gamma": 90.0}, "bulk_modulus_at_fixed_shape_and_sites_GPa": 93}, "structures_r2SCAN": {"about": "The atoms are those nearest the guest, in Å from it, with z along the fault's normal.", "cell_ang": [[8.462, -4.885, 0.0], [0.0, 9.771, 0.0], [0.0, 0.0, 25.387]], "at_a_height_of_-1.17_ang": ["Ca 0.000 0.000 0.000", "Al 1.490 0.860 2.370", "Al 0.000 -1.720 2.370", "Al -1.490 0.860 2.370", "Al 1.508 2.514 -0.067", "Al 2.931 0.049 -0.067", "Al -1.423 -2.563 -0.067", "Al 1.423 -2.563 -0.067", "Al -2.931 0.049 -0.067", "Al -1.508 2.514 -0.067", "Al 1.448 0.836 -2.464", "Al 0.000 -1.672 -2.464", "Al -1.448 0.836 -2.464", "Al -2.784 -1.608 2.246", "Al 2.784 -1.608 2.246", "Al 0.000 3.215 2.246", "Al -2.794 -1.613 -2.371", "Al 2.794 -1.613 -2.371", "Al 0.000 3.226 -2.371", "Al 0.000 0.000 4.630", "Al -4.192 -2.420 -0.074", "Al 0.000 4.840 -0.074", "Al 4.192 -2.420 -0.074", "Al 1.405 -4.118 2.289", "Al -2.864 3.276 2.289", "Al 1.409 -4.099 -2.413", "Al -2.845 3.270 -2.413", "Al -1.419 -0.819 -4.720", "Al 0.000 1.639 -4.720", "Al 1.419 -0.819 -4.720"], "at_the_reference": ["Ca 0.000 0.000 0.000", "Al 1.459 2.527 0.000", "Al 2.918 0.000 0.000", "Al -1.459 -2.527 0.000", "Al 1.459 -2.527 0.000", "Al -2.918 0.000 0.000", "Al -1.459 2.527 0.000", "Al 1.461 0.844 -2.402", "Al -1.461 -0.844 2.402", "Al 1.461 -0.844 2.402", "Al 0.000 -1.687 -2.402", "Al 0.000 1.687 2.402", "Al -1.461 0.844 -2.402", "Al 2.806 1.620 2.314", "Al -2.806 -1.620 -2.314", "Al 0.000 -3.240 2.314", "Al 2.806 -1.620 -2.314", "Al -2.806 1.620 2.314", "Al 0.000 3.240 -2.314", "Al -4.231 -2.443 0.000", "Al 0.000 -4.885 0.000", "Al -4.231 2.443 0.000", "Al 2.839 -3.271 2.337", "Al 1.414 -4.094 -2.337", "Al -1.414 4.094 2.337", "Al -2.839 3.271 -2.337", "Al 1.421 0.821 4.658", "Al -1.421 -0.821 -4.658", "Al 0.000 -1.641 4.658", "Al 1.421 -0.821 -4.658"]}, "run_times": ["r²SCAN relaxation of the perfect crystal, in VASP (1 atoms): 258 s on 16 vCPUs (AMD EPYC).", "r²SCAN relaxation of a fault, with single points of it and of the perfect crystal, in VASP (11 atoms): 968 s on 32 vCPUs (AMD EPYC).", "a search of a guest's sites and forms on the learned potential PET-MAD (132 atoms): 47 s on 16 vCPUs (Intel Xeon).", "r²SCAN runs of the wide cell without a guest, in VASP, 2 runs (132 atoms): 2,608 to 4,060 s each on 32 vCPUs (AMD EPYC).", "r²SCAN relaxation and single point of a guest at one site, in VASP, 5 runs (132 atoms): 3,786 to 5,160 s each on 32 vCPUs (AMD EPYC, Intel Xeon).", "PBEsol search for the perfect crystal's volume, in VASP (1 atoms): 50 s on 16 vCPUs (AMD EPYC).", "PBEsol single points on r²SCAN's structures, in VASP, 3 runs (132 atoms): 1,405 to 2,229 s each on 32 vCPUs (AMD EPYC).", "RPBE search for the perfect crystal's volume, in VASP (1 atoms): 55 s on 16 vCPUs (AMD EPYC).", "RPBE single points on r²SCAN's structures, in VASP, 3 runs (132 atoms): 1,636 to 2,501 s each on 32 vCPUs (AMD EPYC)."]}